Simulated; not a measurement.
{"formula": "Ca2Mg3Cu", "space_group": "P6_3/mmc", "property": "Bader charges", "method": {"name": "r²SCAN, with Bader's analysis of the density", "program": "our DFT code", "known_error": "In our tests on over 100 crystals, our DFT code's and VASP's mean charges of an element differed by 0.01 e in the median, and by about 0.3 e at most, in perchlorates, where our DFT code's match a calculation with all the electrons."}, "notes": ["A Bader charge is not an oxidation state: in a salt it's usually smaller, and in an alloy it also counts how the atoms share the space.", "Our own script averages the atoms' charges, and gives any maximum of the density on a bond between two like atoms of a non-metal or metalloid to those atoms.", "Electrons between the atoms, as in an electride, count as an atom's unless the density has a maximum there."], "values": {"mean_charges_e": {"Ca": 1.24, "Mg": 0.15, "Cu": -2.91}, "mean_basin_volumes_Å3": {"Ca": 17.4, "Mg": 22.6, "Cu": 47.2}}, "structure": {"cell": {"a": 6.058, "c": 9.429}, "sites": [["Ca", "4f", "1/3", "2/3", 0.0574], ["Mg", "6h", 0.8387, 0.6774, 0.25], ["Cu", "2a", 0, 0, 0]], "relaxed_in": "r²SCAN", "starting_structure": "a calculated one from the Alexandria database"}, "ground_state": {"method": "r²SCAN", "program": "our DFT code", "energy_above_hull_meV_per_atom": 56, "magnetic_order": "none"}, "run_times": {"this_property": ["Our DFT code, r²SCAN single point with Bader charges (12 atoms, 384 k-points): 30 s on 4 vCPUs (AMD EPYC)."]}}